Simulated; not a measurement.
{"formula": "Sr3Fe2OsO9", "space_group": "P-3m1", "property": "band gap", "method": {"name": "HSE06, without phonons or spin–orbit coupling", "program": "dft", "known_error": "In our tests on 44 magnetic insulators of 3d metals, HSE06 missed the measured gap, mostly an edge of absorption, by 0.7 eV on average, and was usually too wide."}, "notes": ["Whether the gap is direct is judged in the zone of the magnetic cell, which is twice as large as the crystal's primitive cell and folds its bands.", "HSE06 with spin–orbit coupling isn't set up here for magnets.", "Spin–orbit coupling, which is left out, may change this gap.", "An atomic sphere holds only a third to three quarters of a 4d or 5d ion's spin.", "The remaining notes are on the crystal's structure and ground state.", "The magnetic orders were compared without spin–orbit coupling, which is strong on Os, and can change which is lowest.", "r²SCAN+U can choose the wrong magnetic order, or give one to a crystal that really has none."], "caution": "Some of these results are doubtful; see the notes after them.", "values": {"band_gap_eV": 0.63, "gap_type": "indirect", "least_direct_gap_eV": 1.07, "band_gap_with_spin_orbit_eV": null, "sizes_of_the_largest_moments_within_atomic_spheres_μB": {"Fe": 3.89, "Os": 0.86}}, "structure": {"cell": {"a": 5.562, "c": 6.844}, "sites": [["Sr", "1a", 0, 0, 0], ["Sr", "2d", "1/3", "2/3", 0.3201], ["Fe", "2d", "1/3", "2/3", 0.8459], ["Os", "1b", 0, 0, 0.5], ["O", "3e", 0.5, 0, 0], ["O", "6i", 0.1627, 0.8373, 0.6599]], "relaxed_in": "r²SCAN+U (U = 2.5 eV on Fe)", "starting_structure": "a calculated one from the Alexandria database"}, "ground_state": {"method": "r²SCAN+U", "program": "dft", "energy_above_hull_meV_per_atom": 0, "band_gap_eV": 0.0, "band_gap_with_spin_orbit_eV": 0.0, "magnetic_order": "antiferromagnetic"}, "notes_on_the_results": {"notes": ["Those differ slightly, which adds to the error of any difference between the runs, and can by itself fail a check.", "HSE06's state is the lower of two that were found with the d or f orbitals filled differently, by 11 meV per atom.", "HSE06 can hold up moments and open a false gap in a compound of a 4d or 5d metal that is really a metal, as many ruthenates and molybdates are.", "The structure was relaxed as a metal's, since r²SCAN+U leaves it no gap.", "The remaining notes are on the crystal's structure and ground state.", "The Os ions lie on a symmetry axis and, by a rough count from the net moment, may have their d level partly filled. Uniform strains that split it led to no clearly lower state, but no run started from a Jahn–Teller distortion that alternates from ion to ion. So r²SCAN+U could have missed a gap that needs such a distortion, or an order of the orbitals or charges.", "The ground state's Fermi level lies about 0.6 eV above a gap of about 0.4 eV, with 4 electrons between them for every 30 atoms, and about 0.2 eV below a gap of about 0.6 eV, with 2 holes between them for every 30 atoms.", "The crystal comes out as a metal with its U, which suits insulators: a U favours moments, and an order of charges or orbitals that would open a gap can be missed."]}, "run_times": {"this_property": ["HSE06 single point with band energies (30 atoms, 50 k-points, bands at 5 k-points, spin-polarised): 11 min on 32 vCPUs (Intel Xeon).", "PBEsol+U single point, 3 runs (30 atoms, 9 k-points, spin-polarised): 15 to 22 s each on 4 vCPUs (Intel Xeon), summing to 56 s.", "PBEsol+U search for the lowest filling of the orbitals (30 atoms, 9 k-points, spin-polarised, light settings): 4.6 min on 4 vCPUs (Intel Xeon).", "PBEsol+U single point, 3 runs (30 atoms, 9 k-points, spin-polarised): 16 to 18 s each on 4 vCPUs (Intel Xeon), summing to 51 s.", "HSE06 single point with band energies, 2 runs (30 atoms, 50 k-points, spin-polarised): 3.7 min (bands at 5 k-points) and 3.8 min (bands at 10 k-points) on 32 vCPUs (Intel Xeon).", "Together these used 10 vCPU-hours."]}}